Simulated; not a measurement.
{"material": "amorphous Sn₅₅Zn₄₅ oxide", "family": "amorphous oxide semiconductors", "design": {"base": "Sn", "second": "Zn", "second_percent": 45, "third": null, "third_percent": 0, "fourth": null, "fourth_percent": 0}, "nominal_atomic_percent": {"O": 60.78, "Sn": 21.57, "Zn": 17.65}, "method": "One cell of this glass, which learned potentials quenched from the melt and DFT then relaxed. One cell's values scatter about the glass's. Springs kept the hot anions from pairing. So fast a quench leaves more disorder than a real glass has, and the composition may really crystallise or unmix. VASP then calculated the cells in r²SCAN+rVV10 at one k-point, without spin. A cell counts as relaxed if no force is over 0.15 eV/Å. A learned potential proposes how the ions follow a strain or a field, and directions in which it slides are pinned. That can leave one cell's modulus a fifth too high. The moduli are Voigt's averages, an upper bound. Neighbours are counted within 1.32 times the cation's usual distance to its three nearest anions, and their means are over the cations. The mean bond length averages each kind of bond's median. The formation energy is from the elements' crystals and molecules, whose runs had their own cutoff and k-meshes, with no correction. The electrons' responses are plain r²SCAN's. ε∞ is from our DFT code, by perturbation theory on a 3×3×3 mesh, with the cells as VASP had relaxed them. The ions' part of κ is VASP's, with Born charges from a finite field at one k-point. The spectrum is VASP's, of independent electrons on a 3×3×3 mesh, with the empty bands raised by HSE06's shift. Tauc's line is fitted where α is 30,000 to 200,000 per cm, and no gap is given where it ends well below the cells' lowest transitions. The index is at 633 nm, from our DFT code's ε∞, with that spectrum's dispersion.", "check_against_measurements": {"summary": "Against measurements on dense films and bulk glasses of oxides and oxynitrides, this method's mean error, and its root-mean-square error in a change, were: density 1% low and 5% (45 cases); Young's modulus 18% low and 21% (29 cases); index 1% high and 3% (34 cases); dielectric constant κ 3% low and 37% (76 cases); Tauc gap 13% low and 23% (31 cases, and 1 with no value). Over amorphous materials of all sorts, they were 1% high and 2% for 50 bond lengths, and 1% high and 13% for 53 coordination numbers. No formation energy or thermal conductivity was compared. Those cases had ε∞ from VASP's finite field at one k-point, so the index and κ with our DFT code's ε∞ haven't been compared with measurements.", "properties": {"density": {"bar": "met", "least_change_taken_as_resolved": "12%"}, "Young's modulus": {"bar": "missed, with an error in a change of 21% (23% among films), against a bar of 11% and 64% for predicting no change", "least_change_taken_as_resolved": "26%"}, "refractive index": {"bar": "missed, with an error in a change of 4.1% among films, against a bar of 3.5% and 19% for predicting no change", "least_change_taken_as_resolved": "7%"}, "dielectric constant κ": {"bar": "missed, with an error in a change of 37% (45% among films), against a bar of 15% and 90% for predicting no change", "least_change_taken_as_resolved": "57%"}, "mean bond length": {"bar": "missed, with an error in a change of 2.7% among films, against a bar of 2% and 22% for predicting no change", "least_change_taken_as_resolved": "4%"}, "mean coordination number": {"bar": "missed, with an error in a change of 13% (15% among films), against a bar of 10% and 69% for predicting no change", "least_change_taken_as_resolved": "17%"}}}, "atoms_in_the_cell": {"O": 62, "Sn": 22, "Zn": 18}, "density_g_per_cm3": 6.304, "youngs_modulus_gpa": 119.634, "mean_coordination": 5.25, "mean_bond_length_angstrom": 2.038, "formation_energy_ev_per_atom": -1.693, "static_dielectric_constant": 15.132, "refractive_index": 2.131, "bulk_modulus_gpa": 114.0, "shear_modulus_gpa": 45.142, "electronic_dielectric_constant": 4.299, "hse06_gap_between_levels_at_gamma_ev": 2.33, "failures": [], "structure_from_the_learned_potential": {"cubic_cell_side_angstrom": 10.821, "positions_angstrom": {"O": [[8.357, 3.564, 2.613], [6.387, 7.11, 6.357], [10.531, 9.845, 8.189], [0.723, 4.003, 5.55], [3.885, 2.304, 3.598], [0.939, 2.535, 2.757], [1.253, 1.026, 10.37], [10.566, 9.161, 0.113], [9.444, 7.287, 7.921], [5.919, 4.086, 10.386], [3.295, 2.976, 8.58], [7.933, 0.728, 9.217], [6.054, 9.988, 7.908], [5.5, 4.003, 2.484], [10.306, 6.836, 5.369], [0.478, 3.821, 0.478], [7.543, 9.787, 0.917], [9.712, 6.206, 10.321], [8.56, 4.482, 6.778], [3.816, 8.652, 5.804], [2.857, 10.65, 8.723], [2.46, 5.584, 9.202], [5.313, 8.303, 2.537], [1.472, 0.97, 5.108], [8.478, 9.807, 6.46], [8.919, 0.17, 3.386], [3.499, 3.31, 0.417], [6.248, 3.07, 7.706], [3.399, 10.199, 3.487], [9.525, 1.337, 5.732], [6.23, 4.443, 5.071], [2.469, 4.625, 3.441], [0.651, 9.357, 5.56], [3.451, 0.858, 1.023], [6.066, 9.77, 4.865], [7.155, 5.84, 8.652], [1.377, 8.076, 8.889], [0.595, 10.175, 2.62], [7.369, 7.27, 3.736], [10.27, 2.004, 8.19], [4.051, 8.055, 8.36], [7.249, 6.411, 0.869], [8.63, 3.601, 9.797], [4.545, 6.373, 10.601], [3.368, 3.639, 5.795], [6.553, 1.599, 4.804], [0.183, 4.694, 8.371], [7.488, 8.44, 9.424], [4.604, 5.258, 7.645], [9.82, 1.269, 0.911], [5.29, 1.164, 9.78], [4.957, 9.213, 10.742], [4.237, 6.378, 4.669], [1.664, 7.581, 3.425], [9.482, 8.15, 2.286], [6.85, 2.149, 0.833], [1.81, 6.516, 6.381], [4.136, 0.738, 6.274], [5.573, 0.453, 2.43], [1.604, 6.701, 0.654], [10.538, 5.553, 3.031], [2.426, 9.096, 0.599]], "Sn": [[0.207, 7.94, 6.934], [9.051, 5.266, 8.587], [9.236, 0.434, 7.596], [4.21, 9.832, 1.677], [4.187, 9.844, 7.383], [0.696, 8.209, 1.774], [0.704, 5.449, 10.197], [4.212, 4.616, 9.57], [3.09, 7.603, 10.057], [4.442, 4.472, 4.165], [1.093, 9.967, 9.615], [3.23, 1.48, 9.914], [4.871, 0.538, 4.381], [1.059, 5.906, 4.477], [5.599, 7.855, 4.616], [10.651, 0.079, 4.476], [4.951, 2.233, 1.618], [1.989, 2.73, 4.512], [6.509, 10.171, 9.884], [7.295, 8.056, 1.905], [6.919, 2.545, 9.561], [6.523, 5.05, 6.936]], "Zn": [[7.326, 3.181, 4.158], [7.706, 0.024, 4.977], [6.34, 6.893, 10.031], [4.52, 2.511, 7.017], [7.418, 8.407, 7.377], [1.865, 4.633, 7.26], [0.913, 0.996, 1.537], [2.084, 3.827, 1.649], [10.184, 2.354, 10.119], [2.33, 9.034, 4.565], [9.355, 8.077, 9.793], [7.047, 4.538, 1.281], [10.225, 3.844, 2.249], [10.028, 3.153, 6.566], [9.401, 10.201, 1.495], [9.209, 6.817, 3.825], [3.757, 6.828, 6.795], [8.273, 1.638, 2.021]]}}, "structure_relaxed_by_dft": {"cubic_cell_side_angstrom": 10.799, "positions_angstrom": {"O": [[8.347, 3.565, 2.637], [6.37, 7.094, 6.345], [10.518, 9.831, 8.158], [0.714, 3.992, 5.522], [3.879, 2.309, 3.594], [0.938, 2.521, 2.756], [1.234, 1.031, 10.335], [10.54, 9.142, 0.106], [9.417, 7.268, 7.91], [5.912, 4.081, 10.367], [3.279, 2.971, 8.551], [7.924, 0.726, 9.196], [6.046, 9.987, 7.89], [5.461, 4.024, 2.456], [10.268, 6.823, 5.353], [0.493, 3.806, 0.468], [7.51, 9.789, 0.918], [9.695, 6.181, 10.304], [8.536, 4.472, 6.746], [3.805, 8.63, 5.787], [2.853, 10.627, 8.702], [2.466, 5.578, 9.185], [5.291, 8.291, 2.525], [1.461, 0.963, 5.118], [8.466, 9.768, 6.448], [8.897, 0.162, 3.37], [3.488, 3.309, 0.404], [6.246, 3.061, 7.697], [3.384, 10.196, 3.485], [9.491, 1.336, 5.704], [6.204, 4.42, 5.067], [2.46, 4.62, 3.434], [0.638, 9.33, 5.544], [3.416, 0.866, 1.027], [6.05, 9.748, 4.847], [7.145, 5.828, 8.635], [1.379, 8.051, 8.856], [0.61, 10.145, 2.619], [7.335, 7.241, 3.73], [10.267, 1.992, 8.163], [4.047, 8.035, 8.344], [7.248, 6.405, 0.872], [8.631, 3.592, 9.766], [4.536, 6.358, 10.599], [3.353, 3.633, 5.796], [6.543, 1.595, 4.81], [0.195, 4.682, 8.336], [7.467, 8.425, 9.414], [4.592, 5.241, 7.633], [9.803, 1.282, 0.926], [5.274, 1.173, 9.789], [4.924, 9.204, 10.711], [4.22, 6.358, 4.66], [1.671, 7.558, 3.413], [9.448, 8.133, 2.274], [6.849, 2.16, 0.838], [1.802, 6.498, 6.367], [4.116, 0.737, 6.258], [5.557, 0.461, 2.416], [1.598, 6.687, 0.654], [10.523, 5.544, 3.003], [2.407, 9.086, 0.595]], "Sn": [[0.205, 7.911, 6.92], [9.039, 5.25, 8.561], [9.214, 0.434, 7.573], [4.183, 9.823, 1.673], [4.183, 9.821, 7.364], [0.683, 8.181, 1.775], [0.711, 5.435, 10.166], [4.206, 4.606, 9.555], [3.093, 7.594, 10.045], [4.43, 4.458, 4.147], [1.09, 9.942, 9.588], [3.21, 1.482, 9.889], [4.862, 0.546, 4.372], [1.053, 5.89, 4.47], [5.574, 7.837, 4.605], [10.63, 0.071, 4.459], [4.946, 2.242, 1.6], [1.984, 2.717, 4.506], [6.49, 10.157, 9.868], [7.277, 8.053, 1.905], [6.92, 2.543, 9.549], [6.506, 5.045, 6.921]], "Zn": [[7.364, 3.174, 4.207], [7.69, 0.009, 4.965], [6.322, 6.873, 10.013], [4.525, 2.499, 6.997], [7.411, 8.377, 7.37], [1.906, 4.584, 7.241], [0.937, 0.987, 1.536], [2.084, 3.844, 1.649], [10.183, 2.334, 10.099], [2.32, 9.017, 4.551], [9.324, 8.046, 9.794], [7.036, 4.547, 1.307], [10.207, 3.822, 2.232], [10.012, 3.152, 6.547], [9.38, 10.194, 1.462], [9.172, 6.781, 3.806], [3.744, 6.809, 6.779], [8.249, 1.631, 2.048]]}}, "run_times": ["melt and quench on the learned potential PET-MAD-S 1.6, 6 runs (102 atoms): 6,134 to 10,023 s each on 4 vCPUs (AMD EPYC, Intel Xeon).", "r²SCAN response to a field in our DFT code, 4 runs (102 atoms): 28 to 35 s each on one H100."]}